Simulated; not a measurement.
{"formula": "GaSb", "space_group": "R-3m", "property": "orbital make-up of the electronic states", "method": {"name": "r²SCAN+rVV10, with Löwdin's projections of the states", "program": "our DFT code", "known_error": "In our tests on 61 crystals, our DFT code and VASP agreed within 0.05 eV on a centre and 1 point on a share nine times in ten, but another choice of orbitals often changes a share by 10 to 60% of itself, and typically moves a centre by 0.1 eV, or by 0.3 for an early metal's d and 0.7 for a metal's p."}, "notes": ["Our DFT code projects the states on free atoms' orbitals, made orthogonal by Löwdin's method, and our own script averages over energy, so counts and shares are approximate.", "A shell's centre is the mean energy of the middle 80% of its filled states, over all its element's atoms, and its marks are the means around their 10% and 90% points. Its count includes its share of the bonds, so a formally empty shell has one too.", "Energies are from the valence-band top, and states are counted down to −17 eV. A shell may have gaps between its marks, so its centre is a mean and needn't be a level. Weight in a distant band can pull a mark far out, and the centre too.", "The shares of the highest filled and the lowest empty state are means over any states that are degenerate with them. Those within 0.3 eV can differ, since a flatter band nearby can outweigh that state.", "The rest of the states lies in shells that aren't named, such as most elements' outer s, or in no orbital, as between the atoms.", "These states are calculated without spin–orbit coupling, which would split Sb 5p, and could mix or swap the make-up of the band edges.", "The remaining notes are on the crystal's structure and ground state.", "With spin–orbit coupling a gap in r²SCAN+rVV10 is usually too narrow, so it needn't be nearer the real one than the gap without."], "caution": "The crystal's structure or ground state is in some doubt; see the notes after the results.", "values": {"filled_shells": {"Ga 4s": {"electrons_per_atom": 1.1, "centre_eV": -6.9, "lower_mark_eV": -10.7, "upper_mark_eV": -3.4}, "Ga 4p": {"electrons_per_atom": 2.1, "centre_eV": -3.59, "lower_mark_eV": null, "upper_mark_eV": -1.1}, "Sb 5s": {"electrons_per_atom": 1.5, "centre_eV": -9.77, "lower_mark_eV": -11.4, "upper_mark_eV": -5.4}, "Sb 5p": {"electrons_per_atom": 3.3, "centre_eV": -3.16, "lower_mark_eV": -7.0, "upper_mark_eV": -1.1}}, "shares_within_0.3_eV_of_the_valence_band_top_percent": {"Sb 5p": 65, "Ga 4p": 29, "Ga 4s": 3, "Sb 5s": 2, "the rest": 2}, "shares_within_0.3_eV_of_the_conduction_band_bottom_percent": {"Ga 4p": 31, "Sb 5p": 30, "Sb 5s": 29, "Ga 4s": 7, "the rest": 3}, "shares_of_the_highest_filled_state_percent": {"Sb 5p": 63, "Ga 4p": 26, "Ga 4s": 6, "Sb 5s": 3, "the rest": 2}, "shares_of_the_lowest_empty_state_percent": {"Sb 5s": 33, "Ga 4p": 33, "Sb 5p": 24, "Ga 4s": 8, "the rest": 3}}, "structure": {"cell": {"a": 4.325, "c": 21.233}, "sites": [["Ga", "6c", 0, 0, 0.0577], ["Sb", "6c", 0, 0, 0.4335]], "relaxed_in": "r²SCAN+rVV10", "starting_structure": "a calculated one from the Alexandria database"}, "ground_state": {"method": "r²SCAN+rVV10", "program": "our DFT code", "energy_above_hull_meV_per_atom": 84, "magnetic_order": "none"}, "notes_on_the_results": {"notes": ["Part of Ga 4p lies far down, among the s bands, which pull its lower mark down to −10.0 eV, so that isn't given as a value.", "The remaining notes are on the crystal's structure and ground state.", "The crystal lies 84 meV per atom above another structure of this formula, one from the Materials Project in space group F-43m.", "In r²SCAN+rVV10, a gap as narrow as this crystal's is often half the real one, or less."]}, "run_times": {"this_property": ["Our DFT code, r²SCAN+rVV10 single point with density of states (4 atoms, 8×8×8 k-mesh, 15×15×15 k-mesh for the density of states): 9 s on 16 vCPUs (AMD EPYC)."]}}